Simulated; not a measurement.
{"material": "amorphous Hf₉₅Si₅ oxynitride with 50% N", "nominal_atomic_percent": {"Hf": 36.54, "N": 30.77, "O": 30.77, "Si": 1.92}, "how_its_cells_were_made": "The learned potential PET-MAD-S 1.6 cooled 6 melts of about 104 atoms (starting temperature 4300 to 4500 K) at 94 to 300 K/ps, with its pressure corrected to DFT's, to 45% of their starting temperature, and then to 300 K in a few ps. VASP, in r²SCAN+rVV10 without spin, then relaxed each glass's atoms and volume at 0 K. Springs kept the hot anions from pairing. So fast a quench leaves more disorder than a real glass has, and the composition may really crystallise or unmix.", "cell": "Number 3 of 6. One cell's values scatter about the glass's.", "atoms_in_the_cell": {"Hf": 38, "N": 32, "O": 32, "Si": 2}, "structure": {"method": "A learned potential's quench, last relaxed in r²SCAN+rVV10 by our DFT code.", "cubic_cell_side_angstrom": 10.888, "positions_angstrom": {"Hf": [[10.41, 6.72, 8.59], [7.63, 7.51, 2.8], [6.93, 1.75, 0.62], [4.17, 7.18, 3.86], [2.12, 5.95, 1.79], [5.28, 6.47, 0.35], [2.03, 1.28, 7.41], [6.22, 4.91, 5.78], [10.62, 8.57, 3.8], [0.92, 4.12, 10.04], [6.94, 9.63, 5.62], [10.16, 10.66, 1.38], [2.3, 9.34, 5.89], [4.47, 7.6, 7.55], [9.51, 1.93, 9.51], [2.64, 9.25, 1.75], [5.72, 4.18, 2.89], [5.46, 9.43, 10.49], [4.05, 4.03, 8.38], [5.72, 10.18, 2.72], [9.57, 4.93, 3.38], [3.26, 0.94, 0.15], [8.89, 6.86, 5.82], [7.48, 4.03, 8.41], [1.16, 6.35, 5.58], [10.69, 1.26, 4.55], [7.25, 7.3, 8.78], [10.07, 9.76, 6.54], [1.83, 9.42, 9.27], [8.01, 2.14, 3.62], [10.19, 7.46, 0.8], [8.52, 4.64, 0.24], [5.19, 1.82, 5.95], [2.76, 4.01, 4.09], [9.01, 9.66, 9.53], [0.72, 2.4, 1.79], [2.89, 0.65, 3.88], [10.71, 3.74, 7.12]], "N": [[5.93, 3.39, 7.32], [9.15, 8.26, 7.62], [3.19, 0.39, 5.89], [7.75, 5.81, 4.42], [6.48, 3.07, 4.67], [7.76, 2.88, 10.08], [3.29, 9.56, 10.73], [1.38, 0.38, 1.35], [6.94, 5.54, 10.09], [6.24, 8.18, 6.83], [3.66, 7.34, 1.79], [2.22, 2.96, 0.45], [3.95, 0.06, 2.14], [10.43, 5.75, 6.77], [8.97, 6.09, 1.71], [9.31, 8.86, 2.09], [4.67, 5.22, 4.51], [8.83, 2.74, 7.44], [9.88, 4.7, 9.22], [8.83, 0.44, 10.86], [6.26, 8.66, 1.28], [8.67, 8.69, 4.77], [5.2, 7.59, 9.52], [8.88, 0.5, 5.44], [7.76, 3.46, 2.05], [0.8, 10.39, 4.37], [9.02, 7.49, 10.04], [9.91, 1.36, 2.65], [9.28, 0.24, 8.11], [3.59, 4.46, 2.13], [10.46, 6.53, 4.21], [0.51, 8.28, 5.84]], "O": [[6.76, 0.66, 6.9], [1.57, 2.23, 3.69], [4.02, 2.39, 4.23], [9.57, 3.24, 4.56], [0.99, 7.99, 2.1], [0.04, 9.45, 10.51], [0.99, 10.32, 7.43], [5.99, 8.42, 3.96], [1.27, 7.55, 8.81], [0.67, 4.41, 2.62], [3.92, 5.11, 10.53], [2.03, 4.54, 8.45], [7.08, 9.39, 9.3], [3.18, 9.15, 3.89], [4.7, 5.64, 7.34], [1.55, 4.33, 5.68], [0.55, 2.0, 6.27], [2.39, 0.6, 9.27], [0.79, 5.96, 0.2], [6.15, 6.06, 2.19], [10.32, 3.06, 0.32], [3.52, 2.6, 7.1], [0.51, 2.46, 8.74], [3.18, 7.42, 5.82], [4.2, 2.74, 9.96], [7.61, 5.8, 7.29], [2.28, 6.15, 3.81], [7.1, 0.69, 2.41], [5.25, 2.94, 1.23], [5.46, 0.56, 10.79], [3.24, 9.17, 7.78], [5.69, 0.05, 4.64]], "Si": [[8.36, 1.15, 6.95], [3.83, 3.66, 0.54]]}}, "density": {"method": "The volume that VASP's r²SCAN+rVV10 gave after the learned potential's quench.", "known_error": "It was 4% from the measured density (root mean square) in 45 oxide glasses and dense films.", "g_per_cm3": 10.0}, "thermal_conductivity": {"method": "Calculated by the harmonic theory of Allen and Feldman, in r²SCAN+rVV10 without spin, by our plane-wave PAW DFT code. That relaxed the cell's atoms again at its volume, to 0.003 eV/Å, and found its force constants by perturbation theory, at 500 eV and Γ. They were interpolated to 4×4×4 wavevectors, with the long-ranged forces of the Born charges. A mode's diffusivity sums its couplings to the others by the heat flux, and we gave that sum's delta function a Gaussian's standard deviation of 1.1 meV, which is four spacings of the lower half of the modes. The modes have Bose–Einstein statistics, and the structure is frozen at every temperature. Anharmonicity, the long free paths of sound waves, any electrons' heat and a film's interfaces are left out.", "known_error": "It usually reads low, and it failed its check on films. For about 55 bulk oxide glasses at room temperature, it gave a median 0.8 of the measured value, and 0.65 to 1.1 for eight in ten. About a quarter of those were measured as diffusivities, which we multiplied by our own heat capacities. For 19 oxide and nitride films the median was 0.8 too, but that range was 0.5 to 1.6, and it predicted the changes between one laboratory's films no better than assuming none. In–Zn and In–Ga–Zn oxides read 0.45 to 0.75, and no oxide of Hf or Zr could be checked. Other temperatures are nearly unchecked, and the cold values can be much lower still, as Si₃N₄'s was at 100 K.", "cautions": ["Some of these results are doubtful; see the notes after them."], "at_300_k_w_per_m_k": 0.856, "along_x_y_and_z_at_300_k_w_per_m_k": [0.802, 0.888, 0.878], "by_temperature_w_per_m_k": {"100 K": 0.423, "150 K": 0.575, "200 K": 0.697, "250 K": 0.789, "300 K": 0.856, "400 K": 0.942, "500 K": 0.99, "600 K": 1.02}, "notes_on_the_results": {"cautions": ["In this cell, some interpolated modes away from Γ are imaginary, and are left out."]}}, "dielectric_response": {"method": "Perturbation theory in r²SCAN+rVV10 by our DFT code, on a shifted 2×2×2 mesh, with the ions' part from the harmonic modes at Γ. One soft mode can dominate that part in a cell.", "known_error": "These weren't themselves checked against measurements. In 356 oxide cells both constants were a median 2% above those of a method in VASP, whose static constant erred by about 25% against measured oxides. That one was 1.6 to 1.8 times too high for five of nine films with much La or Zr, and only 0.4 to 0.6 of the four highest measured constants, those of Nb₂O₅, SrTa₂O₆, LaLuO₃ and a bismuth borate.", "electronic_dielectric_constant": 6.12, "static_dielectric_constant": 31.2, "mean_born_charges_e": {"Hf": 4.93, "N": -3.34, "O": -2.73, "Si": 3.53}}, "notes_on_the_results": {"remarks": ["1 of the 6 melts showed Bragg peaks at first, and ended amorphous only when cooled again, faster."]}, "run_times": ["r²SCAN+rVV10 relaxation, perturbation theory with a field and Allen–Feldman sums in our DFT code (104 atoms): 1,106 s on 16 vCPUs (AMD EPYC)."]}